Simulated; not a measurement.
{"formula": "La8FeCu2", "space_group": "C2/m", "property": "magnetic ground state among collinear orders", "method": {"name": "r²SCAN", "program": "dft", "known_error": "On metals of V to Ni other than oxides and halides in our tests, it told rightly whether a magnet has a net moment or is an antiferromagnet in 82 of 96, made strong magnets' net moments 14% too large on average, and gave moments to 13 of 22 that have no magnetic order. Its competing phases and elements may have used any of our builds. Put on one zero, their energies agreed within 0.13 meV per atom in nine of ten, but about one magnetic run in fifty ended in another state."}, "notes": ["The moments are spins alone, and a site's is that within a sphere whose radius is about 0.4 of its atom's shortest bond.", "A label such as La2 counts that element's sites, in the structure's order.", "r²SCAN puts the magnetic metals Cr, Fe and Co too low in energy beside many of their compounds, so one that has been made can seem unstable, most of all where that element is among its competing phases.", "Plain r²SCAN's moments in the antiferromagnetic metals that we tested were about right where the measured ones are large, but 1 to 2 μB too high where those are about 2 μB or less. Plain r²SCAN also gives moments, small or large, to many metals that have no magnetic order."], "caution": "Some of these results are doubtful; see the notes after them.", "values": {"magnetic_order": "antiferromagnetic", "kind_of_order_is_decided_in_this_method": true, "net_moment_μB_per_formula_unit": 0.0, "site_moments_μB": {"La2": [0.06, -0.06], "Fe": [0.9, -0.9]}, "list_of_orders": [{"order": "the ground state's order (spins opposed in all of the Fe–Fe pairs at 4.00 Å, none at 8.86 Å and half at 9.84 Å)", "energy_meV_per_magnetic_atom": -7.3}, {"order": "parallel spins (0.4 μB on Fe)", "energy_meV_per_magnetic_atom": 0}, {"order": "spins opposed in none of the Fe–Fe pairs at 4.00 Å, all at 8.86 Å and none at 9.84 Å (0.3 μB on Fe)", "energy_meV_per_magnetic_atom": 0.2}, {"order": "spins opposed in none of the Fe–Fe pairs at 4.00 Å, none at 8.86 Å and all at 9.84 Å (0.2 μB on Fe)", "energy_meV_per_magnetic_atom": 6.2}]}, "structure": {"cell": {"a": 19.327, "b": 4.015, "c": 8.86, "beta": 91.76}, "sites": [["La", "4i", 0.0949, 0, 0.4968], ["La", "4i", 0.1485, 0, 0.9923], ["La", "4i", 0.2659, 0, 0.6719], ["La", "4i", 0.4999, 0, 0.7984], ["Fe", "2a", 0, 0, 0], ["Cu", "4i", 0.3401, 0, 0.2788]], "relaxed_in": "r²SCAN", "starting_structure": "a calculated one from the Alexandria database"}, "ground_state": {"method": "r²SCAN", "program": "dft", "energy_above_hull_meV_per_atom": 116}, "notes_on_the_results": {"notes": ["By their coarse meshes of k-points, the list's energies can be several meV off.", "Spins are opposed in all of the Fe–Fe pairs at 4.02 Å. The spins form alternating (110) layers, 3.9 Å apart.", "This is the lowest state found from 12 collinear starts. The list's distances and energies, per Fe, are from rougher runs with fewer k-points, on the structure relaxed from parallel spins. With the two compared states relaxed and with the full k-points, this state lies 10.8 meV per Fe below parallel spins. The list leaves out further states, from +8.3 up.", "In its magnetic order, a distortion shifts atoms by up to 0.02 Å, which is averaged out in the structure that is given."]}}